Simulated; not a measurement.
{"formula": "C7H4CuN4O3", "space_group": "P-1", "property": "electric field gradients and quadrupole couplings", "method": {"name": "r²SCAN+rVV10", "program": "dft", "known_error": "In our tests on 74 crystals, none a known magnet or with a U, 83 quadrupole couplings lay typically 10% from the measured ones, but small ones can be far off, and in four salts with nearly degenerate d orbitals Fe's Mössbauer splittings were mostly 1.6 to 3 times too large."}, "notes": ["The gradients are for atoms at rest. Vzz is the tensor's principal value of largest size. A coupling is the size of eQVzz/h, for the isotope's tabulated quadrupole moment Q (Stone, IAEA, INDC(NDS)-0833, 2021). A site's number counts its element's sites in the structure's order.", "The gradients are those of the magnetic state, whose order, uneven filling of the orbitals or slight distortion can give a site a gradient or an asymmetry that the structure's symmetry forbids. Where it makes a site's atoms differ, the largest is given. An NQR line leaves out the hyperfine field of that order, which would split it.", "Our tests had no ²H, and no ¹⁴N in a molecule. Where water or a CH₃, NH₃ or NH₄ group turns, a measured coupling is an average, and can be far smaller.", "The remaining notes are on the crystal's structure and ground state.", "Without a U, the gap in r²SCAN+rVV10 of a compound with moments on an open d shell can be several times too narrow.", "r²SCAN+rVV10 can choose the wrong magnetic order, or give one to a crystal that really has none."], "caution": "Some of these results are doubtful; see the notes after them.", "structure": {"cell": {"a": 6.629, "b": 8.549, "c": 8.308, "alpha": 112.26, "beta": 96.2, "gamma": 107.62}, "sites": [["Cu", "2i", 0.0923, 0.0737, 0.2385], ["C", "2i", 0.1289, 0.338, 0.8695], ["C", "2i", 0.2458, 0.5741, 0.7768], ["C", "2i", 0.2392, 0.5218, 0.9174], ["C", "2i", 0.2673, 0.4516, 0.2479], ["C", "2i", 0.3658, 0.6578, 0.0949], ["C", "2i", 0.3736, 0.6192, 0.2489], ["C", "2i", 0.4826, 0.2448, 0.5879], ["O", "2i", 0.1276, 0.8823, 0.6221], ["O", "2i", 0.2534, 0.007, 0.0463], ["O", "2i", 0.5225, 0.1824, 0.8838], ["N", "2i", -0.0388, 0.8165, 0.1751], ["N", "2i", 0.1791, 0.3144, 0.2526], ["N", "2i", 0.2552, 0.6207, 0.6626], ["N", "2i", 0.3609, 0.1341, 0.4526], ["H", "2i", 0.1641, 0.7792, 0.6254], ["H", "2i", 0.2654, -0.0124, 0.6772], ["H", "2i", 0.3344, 0.9345, 0.0703], ["H", "2i", 0.3577, 0.1039, 0.0279]], "relaxed_in": "r²SCAN+rVV10", "starting_structure": "a calculated one from the Materials Cloud three-dimensional crystals database, as copied in the data set Massive Atomic Diversity"}, "values": {"sites": {"Cu": {"Vzz_1e21_V_per_m2": -18.5, "asymmetry": 0.08, "Vzz_axis": "at 83° to its shortest bond (to N)", "isotope": "63Cu", "quadrupole_coupling_size_MHz": 98.3, "highest_NQR_line_MHz": 49.2}, "C1": {"Vzz_1e21_V_per_m2": -3.56, "asymmetry": 0.1}, "C2": {"Vzz_1e21_V_per_m2": -3.56, "asymmetry": 0.07}, "C3": {"Vzz_1e21_V_per_m2": -3.34, "asymmetry": 0.42}, "C4": {"Vzz_1e21_V_per_m2": -3.56, "asymmetry": 0.11}, "C5": {"Vzz_1e21_V_per_m2": 3.23, "asymmetry": 0.39}, "C6": {"Vzz_1e21_V_per_m2": -3.29, "asymmetry": 0.44}, "C7": {"Vzz_1e21_V_per_m2": -3.59, "asymmetry": 0.05}, "O1": {"Vzz_1e21_V_per_m2": -12.3, "asymmetry": 0.67, "isotope": "17O", "quadrupole_coupling_size_MHz": 7.63, "highest_NQR_line_MHz": 2.13}, "O2": {"Vzz_1e21_V_per_m2": -12.7, "asymmetry": 0.66, "isotope": "17O", "quadrupole_coupling_size_MHz": 7.86, "highest_NQR_line_MHz": 2.2}, "O3": {"Vzz_1e21_V_per_m2": -13.0, "asymmetry": 0.83, "isotope": "17O", "quadrupole_coupling_size_MHz": 8.08, "highest_NQR_line_MHz": 2.2}, "N1": {"Vzz_1e21_V_per_m2": 4.44, "asymmetry": 0.55, "isotope": "14N", "quadrupole_coupling_size_MHz": 2.19, "highest_NQR_line_MHz": 1.95}, "N2": {"Vzz_1e21_V_per_m2": 4.39, "asymmetry": 0.55, "isotope": "14N", "quadrupole_coupling_size_MHz": 2.17, "highest_NQR_line_MHz": 1.92}, "N3": {"Vzz_1e21_V_per_m2": -6.49, "asymmetry": 0.77, "isotope": "14N", "quadrupole_coupling_size_MHz": 3.21, "highest_NQR_line_MHz": 3.02}, "N4": {"Vzz_1e21_V_per_m2": -5.71, "asymmetry": 0.8, "isotope": "14N", "quadrupole_coupling_size_MHz": 2.82, "highest_NQR_line_MHz": 2.68}, "H1": {"Vzz_1e21_V_per_m2": 3.07, "asymmetry": 0.12, "isotope": "2H", "quadrupole_coupling_size_MHz": 0.212, "highest_NQR_line_MHz": 0.165}, "H2": {"Vzz_1e21_V_per_m2": 3.68, "asymmetry": 0.11, "isotope": "2H", "quadrupole_coupling_size_MHz": 0.254, "highest_NQR_line_MHz": 0.197}, "H3": {"Vzz_1e21_V_per_m2": 2.99, "asymmetry": 0.16, "isotope": "2H", "quadrupole_coupling_size_MHz": 0.207, "highest_NQR_line_MHz": 0.163}, "H4": {"Vzz_1e21_V_per_m2": 3.53, "asymmetry": 0.12, "isotope": "2H", "quadrupole_coupling_size_MHz": 0.244, "highest_NQR_line_MHz": 0.19}}}, "ground_state": {"method": "r²SCAN+rVV10", "program": "dft", "energy_above_hull_meV_per_atom": 337, "magnetic_order": "ferromagnetic", "kind_of_order_is_decided_in_this_method": false}, "notes_on_the_results": {"notes": ["By Löwdin's projections, Cu's d orbitals hold 9.22 electrons, and dxy + dx²−y² − (dxz + dyz)/2 − dz² is −0.64, with z along the axis of Vzz. These counts move charge from anions to cations, so they compare only between sites with like neighbours, and to about 0.03 electron. A positive imbalance makes Vzz more positive, but uneven p orbitals, which aren't counted, often outweigh it.", "Where the asymmetry is near 1, Vzz's sign and axis say little.", "The remaining notes are on the crystal's structure and ground state.", "The magnetic order is undecided, since the lowest states are too close to rank with confidence."]}, "run_times": {"this_property": ["r²SCAN+rVV10 single point with electric field gradients (38 atoms, 120 k-points, spin-polarised): 74 s on 16 vCPUs (AMD EPYC).", "r²SCAN+rVV10 single point (38 atoms, 120 k-points, spin-polarised): 92 s on 16 vCPUs (AMD EPYC).", "Together these used 44 vCPU-minutes."]}}